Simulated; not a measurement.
{"formula": "Sc6AuIn5", "space_group": "Cmmm", "property": "Mössbauer parameters", "of": {"nucleus": "197Au"}, "method": {"name": "r²SCAN", "program": "dft", "known_error": "Those of linear gold(I) were 11 to 38% too small, and those of square-planar gold(III) up to 1.9 mm/s off, most of all where the measured one is near zero. These runs use the DFT code's usual PAW data, as the ground state did."}, "notes": ["The hyperfine field rests on the calculated magnetic order, leaves out its orbital and dipolar parts, which can be as large, and isn't given as a value. It has hardly been tested at this nucleus, and may be several times off.", "Spin–orbit coupling is left out, which can move the gradients at and beside Au and In. In our tests it moved some heavy elements' by next to nothing, and Bi's in Bi₂Se₃ by over half.", "The gradients are those of the magnetic state, whose order, uneven filling of the orbitals or slight distortion can give a site a gradient or an asymmetry that the structure's symmetry forbids.", "The line was fitted to shifts from −1.47 to +2.45 mm/s, so one outside that range may be further off."], "caution": "The crystal's structure or ground state is in some doubt; see the notes after the results.", "values": {"sites": {"Au": {"isomer_shift_mm_per_s": null, "quadrupole_splitting_mm_per_s": -1.32, "Vzz_1e21_V_per_m2": -12.5, "asymmetry": 0.04, "Vzz_axis": "along c", "contact_hyperfine_field_T": null}}}, "structure": {"cell": {"a": 4.514, "b": 13.56, "c": 8.503}, "sites": [["Sc", "4k", 0, 0, 0.2414], ["Sc", "8n", 0, 0.3354, 0.2457], ["Au", "2b", 0.5, 0, 0], ["In", "2c", 0.5, 0, 0.5], ["In", "4i", 0, 0.1653, 0], ["In", "4j", 0, 0.1666, 0.5]], "relaxed_in": "r²SCAN", "starting_structure": "a calculated one from the Alexandria database"}, "ground_state": {"method": "r²SCAN", "program": "dft", "energy_above_hull_meV_per_atom": 33, "magnetic_order": "antiferromagnetic", "kind_of_order_is_decided_in_this_method": false}, "notes_on_the_results": {"notes": ["The parameters are for atoms at rest. Velocities are for the γ ray of 77.3 keV. The splitting has the sign of eQVzz, for the ground level's tabulated quadrupole moment Q of +547 mb (Stone, IAEA, INDC(NDS)-0833, 2021).", "At Au the isomer shift comes out as +4.02 mm/s.", "At Au the calculation gives a contact hyperfine field of zero.", "By Löwdin's projections in the DFT code, Au's d orbitals hold 9.59 electrons, and dxy + dx²−y² − (dxz + dyz)/2 − dz² is +0.02, with z along the axis of Vzz. These counts move charge from anions to cations, so they compare only between sites with like neighbours, and to about 0.03 electron. A positive imbalance makes Vzz more positive, but uneven p orbitals, which aren't counted, often outweigh it.", "The isomer shift is against a source in Pt, from the density at the nucleus by a straight line that is fitted to the measured shifts of 12 sites. It misses those by nearly a fifth of their range, so the shift isn't given as a value.", "The remaining notes are on the crystal's structure and ground state.", "The magnetic order is undecided, since the lowest states are too close to rank with confidence. DFT often gives a metal weak moments that the real one lacks, so this one's may not be real."]}, "run_times": {"this_property": ["r²SCAN single point with electric field gradients (12 atoms, 750 k-points, spin-polarised): 1.8 min on 16 vCPUs (Intel Xeon).", "r²SCAN single point with electric field gradients on a coarser k-mesh as a check (12 atoms, 400 k-points, spin-polarised): 3.9 min on 4 vCPUs (Intel Xeon).", "r²SCAN single point (12 atoms, 324 k-points, spin-polarised): 62 s on 16 vCPUs (AMD EPYC).", "Together these used 61 vCPU-minutes."]}}